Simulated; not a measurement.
{"material": "amorphous SiO₂/largely crystalline HfO₂ with an oxide layer of 75% Nb and 25% Mo", "family": "dipole layers between amorphous silica and largely crystalline hafnia", "design": {"dopant": "Mo", "codopant": "Nb", "share": 75}, "added_cations_1e14_per_cm2": {"Mo": 1.81, "Nb": 5.44}, "method": "Learned potentials made this structure. NEP89 quenched the two films, and PET-MAD relaxed them, and then, with every mass set to 25 u, melted the middle of the stack at 5000 K, held it at 3200 K for 4.5 ps, cooled it to 1400 K in 9 ps and then to 100 K, and relaxed it. r²SCAN at 500 eV (PAW, Γ point, dipole correction) then relaxed it for up to 12 steps, towards 0.12 eV/Å. Atoms tagged 0 stayed where the potentials put them, and those tagged 2 moved as one body. The undoped stacks' and crystalline oxides' values were calculated beforehand in the DFT code, with the same PAW files. A threshold shift is the vacuum step of a blank, which is the same stack with a layer of HfO₂, less this stack's.", "check_against_measurements": "This method missed its check: for six elements, differences between mean shifts were 0.32 V off, where 0.25 was allowed and predicting no change gives 0.44. That supports a large change's direction, and not its size. The other quantities are unchecked. No measured shift was compared for Mo. No measured shift was compared for Nb.", "limits": "There is no silicon channel, gate metal or fixed charge, and the layer was put at the interface by hand. The potentials have no explicit long-range electrostatics. PET-MAD's energies favour large dipoles more than r²SCAN's do, so it probably exaggerates differences between layers. The slab's free faces can set its gap. The melt's height is fixed by an assumed volume for each oxide, which the added thickness mostly repeats.", "note": "This is one small glass. Its step scatters from glass to glass by 0.6 to 1.2 V, depending on the layer, so only the mean of many is a prediction. A state's shares are as the DFT code divides it among the atoms, and another division would give other shares.", "zero_of_the_shifts": "The blank only adds HfO₂ to HfO₂, which should shift nothing, yet its vacuum step lies 0.26 ± 0.05 V from that of the stack with no layer, for an unknown cause. So the zero of these shifts is unsure by about that much, and those from the blank were mostly more negative than the measured ones. This layer's mean shift is negative from the blank and positive from the stack with no layer, so the calculation doesn't show which way it moves a threshold.", "threshold_shift_of_all_cells_V": {"mean": -0.178, "standard_error": 0.065, "cells": 124, "mean_from_the_stack_with_no_layer": 0.084}, "r2SCAN": {"vacuum_step_hafnia_less_silica_eV": -0.801, "slab_gap_eV": 2.394, "highest_filled_state_shares": {"O": 0.94, "Si": 0.0, "Hf": 0.05, "Nb": 0.0, "Mo": 0.0}, "lowest_empty_state_shares": {"O": 0.37, "Si": 0.0, "Hf": 0.05, "Nb": 0.02, "Mo": 0.55}, "threshold_shift_V": 0.347, "largest_force_left_eV_per_angstrom": 0.099, "dopants": {"Mo": {"effective_coordination_number": 4.25, "oxygen_bond_angstrom": 1.818, "share_of_its_oxygens_on_Si": 0.11, "share_of_its_oxygens_on_Hf": 0.56}, "Nb": {"effective_coordination_number": 4.61, "oxygen_bond_angstrom": 1.917, "share_of_its_oxygens_on_Si": 0.12, "share_of_its_oxygens_on_Hf": 0.62}}, "Si_O_Si_bridges": 46, "oxygens_on_one_Si": 4, "O_O_bonds": 0}, "structure_from_the_learned_potentials": {"cell_angstrom": [10.5, 10.5, 30.0], "elements": "O O Si Si Si O O O Si O O Si O O Si O Si O Si Si O O O O O Si O Si O O O O Si O Si Si O O Si O O O O Si O O O O O O Si O O Si O O O O O O Si O Si O Si Si O O O Si Si O O O O O O O Hf O O Hf O Hf O Hf Hf O Hf O Hf Hf O O Hf O O O Hf O O O O O O Hf O O Hf O O Hf O O Hf O Hf O Hf O Hf Hf Hf O Hf O Hf O O O Hf O O O O O O O O O Hf O O Hf Nb O O O O O Mo O O Nb Nb O O O Mo O Nb O O Nb O O Nb O O O O O O", "tags": "11100011100110011011101000011110000000100010011110101111001111101011100022111121112122111221121122212221122111211111211112212211121212112211111211111111111111111111111111111", "positions_angstrom": [[5.191, 9.514, 10.78], [8.008, 2.847, 11.538], [0.774, 6.504, 10.781], [5.177, 0.056, 6.751], [10.236, 8.836, 7.137], [8.065, 0.122, 8.45], [7.058, 8.06, 15.092], [1.546, 7.817, 11.341], [6.419, 2.624, 11.217], [1.141, 4.42, 7.531], [4.697, 5.555, 5.571], [1.539, 3.462, 11.327], [2.195, 1.332, 17.271], [2.021, 5.082, 5.166], [1.091, 3.98, 5.964], [1.29, 5.065, 11.322], [4.672, 9.141, 12.262], [6.965, 6.523, 6.714], [9.052, 10.032, 9.598], [4.858, 4.792, 9.369], [1.121, 6.431, 9.199], [5.476, 10.496, 8.314], [7.985, 6.806, 9.086], [4.266, 1.364, 6.352], [8.49, 2.088, 6.722], [3.159, 6.142, 5.696], [2.283, 10.496, 5.381], [5.233, 0.337, 9.849], [6.679, 3.635, 16.058], [1.646, 2.567, 9.959], [5.064, 6.214, 10.115], [9.384, 10.019, 6.341], [2.674, 8.983, 5.894], [4.204, 9.258, 6.472], [2.622, 1.268, 6.364], [8.585, 3.684, 6.378], [8.774, 4.814, 7.558], [2.877, 6.382, 7.284], [2.312, 1.152, 9.538], [6.706, 0.15, 6.145], [2.934, 7.616, 5.013], [1.292, 8.655, 6.726], [2.949, 3.266, 12.098], [8.154, 0.487, 6.872], [1.854, 2.555, 5.786], [9.486, 0.798, 10.55], [3.235, 4.652, 9.19], [6.876, 6.922, 19.953], [5.68, 3.682, 10.23], [9.471, 7.399, 6.944], [4.322, 3.658, 12.896], [7.084, 4.106, 5.787], [7.125, 6.732, 11.598], [9.337, 1.911, 11.745], [6.435, 1.205, 10.463], [4.77, 7.556, 12.427], [10.009, 3.853, 5.532], [5.543, 4.683, 7.934], [1.7, 10.363, 10.341], [9.701, 6.66, 11.028], [8.283, 7.285, 10.598], [5.027, 5.062, 12.46], [1.734, 9.394, 11.656], [2.164, 1.002, 7.924], [5.537, 6.368, 11.662], [2.068, 5.464, 8.347], [9.298, 1.203, 13.222], [3.875, 1.205, 9.952], [5.491, 2.562, 12.561], [8.352, 6.4, 7.577], [6.032, 5.204, 6.461], [10.206, 9.215, 8.718], [9.185, 3.362, 23.343], [1.68, 10.222, 22.724], [9.668, 1.828, 21.283], [0.832, 2.209, 15.08], [4.794, 1.386, 16.092], [3.747, 9.982, 18.403], [3.122, 8.623, 23.173], [7.316, 0.4, 15.266], [7.558, 4.541, 21.392], [10.1, 10.354, 20.786], [9.764, 8.706, 24.987], [5.765, 3.768, 22.094], [1.71, 1.627, 24.649], [2.891, 1.586, 22.986], [7.491, 8.724, 19.233], [4.764, 5.701, 22.229], [8.531, 3.803, 17.281], [3.939, 3.404, 23.139], [8.497, 1.443, 23.138], [2.824, 1.046, 19.486], [8.098, 9.748, 20.893], [6.621, 4.778, 23.883], [5.675, 10.438, 21.979], [2.186, 0.13, 14.742], [9.576, 7.056, 23.102], [7.023, 7.769, 24.914], [5.747, 6.642, 23.962], [2.248, 4.942, 20.833], [9.69, 10.197, 22.848], [1.315, 3.578, 22.849], [1.791, 8.674, 24.803], [6.607, 1.92, 22.279], [7.006, 9.575, 17.41], [0.437, 6.949, 24.563], [1.534, 6.838, 22.864], [5.674, 9.154, 20.273], [8.433, 5.57, 19.832], [4.872, 3.832, 20.366], [1.703, 5.053, 24.872], [3.521, 4.388, 19.136], [5.114, 5.927, 15.164], [1.903, 1.867, 21.193], [8.472, 0.406, 17.008], [1.686, 3.059, 19.048], [8.53, 5.266, 23.104], [1.909, 9.032, 16.987], [0.544, 3.406, 20.755], [9.087, 7.309, 18.871], [1.284, 6.845, 20.834], [2.834, 5.199, 23.163], [0.322, 3.411, 24.543], [1.159, 10.378, 19.417], [8.193, 8.565, 23.509], [9.706, 1.446, 24.831], [3.722, 7.908, 18.066], [10.139, 5.376, 21.17], [1.568, 5.686, 14.766], [7.19, 10.359, 23.507], [5.193, 7.249, 20.947], [9.726, 5.236, 24.884], [7.138, 1.926, 17.787], [5.207, 8.414, 22.726], [7.214, 6.973, 22.504], [3.094, 7.909, 21.268], [3.752, 6.789, 24.224], [4.118, 0.046, 23.411], [10.341, 7.626, 16.545], [10.296, 4.337, 16.359], [0.302, 8.5, 18.316], [9.546, 4.014, 19.072], [4.211, 0.93, 21.021], [0.498, 10.296, 24.437], [3.003, 10.351, 16.371], [4.545, 9.154, 16.014], [4.271, 2.402, 18.455], [3.163, 6.754, 16.624], [3.154, 9.62, 12.391], [1.781, 7.253, 18.905], [6.204, 9.501, 15.224], [7.211, 4.866, 18.339], [9.268, 9.959, 18.628], [6.303, 5.816, 16.558], [0.981, 2.821, 16.823], [2.397, 4.143, 16.923], [8.358, 8.921, 10.571], [0.615, 9.847, 12.739], [5.531, 2.584, 17.117], [8.223, 5.67, 16.137], [3.191, 5.243, 15.543], [3.856, 3.753, 14.434], [5.722, 7.27, 17.536], [0.269, 0.5, 14.228], [9.575, 6.756, 13.874], [4.815, 4.484, 17.317], [10.157, 6.211, 15.387], [0.178, 2.818, 11.954], [4.152, 6.374, 19.373], [9.906, 10.272, 15.654], [5.52, 9.791, 13.516], [9.731, 2.038, 17.319], [0.088, 8.387, 20.6]]}, "structure_after_r2SCAN": {"cell_angstrom": [10.5, 10.5, 30.0], "elements": "O O Si Si Si O O O Si O O Si O O Si O Si O Si Si O O O O O Si O Si O O O O Si O Si Si O O Si O O O O Si O O O O O O Si O O Si O O O O O O Si O Si O Si Si O O O Si Si O O O O O O O Hf O O Hf O Hf O Hf Hf O Hf O Hf Hf O O Hf O O O Hf O O O O O O Hf O O Hf O O Hf O O Hf O Hf O Hf O Hf Hf Hf O Hf O Hf O O O Hf O O O O O O O O O Hf O O Hf Nb O O O O O Mo O O Nb Nb O O O Mo O Nb O O Nb O O Nb O O O O O O", "tags": "11100011100110011011101000011110000000100010011110101111001111101011100022111121112122111221121122212221122111211111211112212211121212112211111211111111111111111111111111111", "positions_angstrom": [[5.135, 9.502, 10.755], [7.975, 2.87, 11.509], [0.753, 6.51, 10.774], [5.177, 0.056, 6.751], [10.236, 8.836, 7.137], [8.065, 0.122, 8.45], [6.968, 8.098, 15.068], [1.494, 7.833, 11.346], [6.382, 2.626, 11.226], [1.141, 4.42, 7.531], [4.697, 5.555, 5.571], [1.512, 3.466, 11.319], [2.069, 1.386, 17.175], [2.021, 5.082, 5.166], [1.091, 3.98, 5.964], [1.27, 5.071, 11.319], [4.627, 9.148, 12.245], [6.965, 6.523, 6.714], [9.048, 10.03, 9.598], [4.846, 4.789, 9.364], [1.125, 6.435, 9.197], [5.476, 10.496, 8.314], [7.97, 6.805, 9.079], [4.266, 1.364, 6.352], [8.49, 2.088, 6.722], [3.159, 6.142, 5.696], [2.283, 10.496, 5.381], [5.206, 0.335, 9.846], [6.514, 3.713, 15.958], [1.626, 2.57, 9.954], [5.051, 6.215, 10.102], [9.384, 10.019, 6.341], [2.674, 8.983, 5.894], [4.204, 9.258, 6.472], [2.622, 1.268, 6.364], [8.585, 3.684, 6.378], [8.774, 4.814, 7.558], [2.877, 6.382, 7.284], [2.295, 1.156, 9.538], [6.706, 0.15, 6.145], [2.934, 7.616, 5.013], [1.292, 8.655, 6.726], [2.921, 3.27, 12.091], [8.154, 0.487, 6.872], [1.854, 2.555, 5.786], [9.463, 0.804, 10.546], [3.225, 4.648, 9.188], [6.708, 6.938, 19.884], [5.646, 3.672, 10.227], [9.471, 7.399, 6.944], [4.283, 3.684, 12.895], [7.084, 4.106, 5.787], [7.104, 6.733, 11.588], [9.295, 1.927, 11.728], [6.397, 1.195, 10.494], [4.738, 7.564, 12.409], [10.009, 3.853, 5.532], [5.543, 4.683, 7.934], [1.675, 10.371, 10.337], [9.678, 6.638, 11.006], [8.265, 7.281, 10.592], [4.993, 5.077, 12.446], [1.685, 9.412, 11.663], [2.164, 1.002, 7.924], [5.514, 6.38, 11.651], [2.068, 5.464, 8.347], [9.22, 1.244, 13.212], [3.857, 1.213, 9.948], [5.46, 2.588, 12.578], [8.352, 6.4, 7.577], [6.032, 5.204, 6.461], [10.206, 9.215, 8.718], [8.947, 3.366, 23.248], [1.441, 10.226, 22.629], [9.444, 1.837, 21.186], [0.714, 2.245, 15.058], [4.702, 1.43, 15.994], [3.583, 10.045, 18.324], [2.884, 8.626, 23.077], [7.263, 0.46, 15.18], [7.322, 4.559, 21.29], [9.884, 10.356, 20.689], [9.526, 8.71, 24.892], [5.54, 3.77, 22.016], [1.472, 1.631, 24.554], [2.653, 1.59, 22.891], [7.274, 8.724, 19.11], [4.53, 5.704, 22.144], [8.354, 3.833, 17.189], [3.701, 3.408, 23.044], [8.259, 1.447, 23.043], [2.611, 1.085, 19.384], [7.875, 9.737, 20.782], [6.383, 4.782, 23.788], [5.438, 10.441, 21.885], [2.104, 0.197, 14.677], [9.338, 7.06, 23.006], [6.785, 7.773, 24.819], [5.509, 6.646, 23.867], [2.021, 4.954, 20.719], [9.452, 10.201, 22.752], [1.077, 3.582, 22.754], [1.553, 8.678, 24.708], [6.368, 1.918, 22.181], [6.824, 9.665, 17.295], [0.198, 6.952, 24.467], [1.295, 6.842, 22.769], [5.446, 9.136, 20.155], [8.241, 5.6, 19.747], [4.644, 3.853, 20.287], [1.464, 5.057, 24.777], [3.33, 4.444, 19.046], [4.998, 6.027, 15.115], [1.674, 1.881, 21.092], [8.337, 0.468, 16.942], [1.478, 3.051, 18.95], [8.292, 5.27, 23.008], [1.781, 9.078, 16.91], [0.315, 3.414, 20.666], [8.897, 7.331, 18.75], [1.068, 6.858, 20.737], [2.596, 5.202, 23.068], [0.084, 3.414, 24.448], [0.964, 10.403, 19.317], [7.954, 8.569, 23.414], [9.468, 1.449, 24.736], [3.552, 7.964, 18.033], [9.911, 5.386, 21.099], [1.459, 5.709, 14.734], [6.952, 10.363, 23.412], [5.018, 7.244, 20.88], [9.488, 5.24, 24.789], [6.988, 2.0, 17.707], [4.969, 8.418, 22.63], [6.958, 6.987, 22.404], [2.869, 7.914, 21.18], [3.514, 6.793, 24.129], [3.88, 0.05, 23.315], [10.202, 7.656, 16.428], [10.124, 4.338, 16.24], [0.127, 8.536, 18.199], [9.385, 4.059, 18.967], [3.988, 0.942, 20.922], [0.26, 10.299, 24.342], [2.9, 10.395, 16.304], [4.454, 9.229, 15.945], [4.12, 2.471, 18.343], [3.062, 6.846, 16.542], [3.108, 9.616, 12.395], [1.592, 7.292, 18.812], [6.138, 9.557, 15.202], [7.029, 4.891, 18.252], [9.078, 9.973, 18.554], [6.169, 5.905, 16.51], [0.83, 2.89, 16.81], [2.211, 4.244, 16.907], [8.354, 8.916, 10.566], [0.55, 9.887, 12.717], [5.382, 2.659, 17.021], [8.086, 5.73, 16.083], [3.085, 5.305, 15.512], [3.783, 3.812, 14.424], [5.604, 7.354, 17.522], [0.181, 0.536, 14.222], [9.435, 6.722, 13.782], [4.642, 4.572, 17.215], [10.012, 6.215, 15.304], [0.148, 2.822, 11.939], [3.969, 6.402, 19.299], [9.826, 10.301, 15.656], [5.478, 9.822, 13.471], [9.57, 2.082, 17.261], [-0.117, 8.401, 20.507]]}, "run_times": ["melt and quench of 2 cells with the learned potential PET-MAD, 64 runs (173 atoms): 2,499 to 8,274 s each on 4 vCPUs (AMD EPYC, Intel Xeon).", "r²SCAN relaxation, 127 runs (173 atoms): 129 to 1,338 s each on 16 vCPUs (AMD EPYC, Intel Xeon).", "HSE06 single point, 4 runs (173 atoms): 445 to 1,099 s each on 16 vCPUs (AMD EPYC, Intel Xeon)."]}